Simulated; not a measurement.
{"formula": "AcBiOS2", "space_group": "P4/nmm", "property": "electric field gradients and quadrupole couplings", "method": {"name": "r²SCAN", "program": "dft", "known_error": "In our tests on 74 crystals, 83 quadrupole couplings of various elements lay typically 10% from the measured ones, and within 25% four times in five, though small ones can be far off."}, "notes": ["The gradients are for atoms at rest. Vzz is the tensor's principal value of largest size. A coupling is the size of eQVzz/h, for the isotope's tabulated quadrupole moment Q (Stone, IAEA, INDC(NDS)-0833, 2021, and for Bi arXiv:2503.19488). A site's number counts its element's sites in the structure's order. The gradients are calculated with harder PAW data than usual, which can change the gradients at elements other than Bi by about a tenth.", "Spin–orbit coupling is left out, which can move the gradients at and beside Bi. In our tests it moved some heavy elements' by next to nothing, and Bi's in Bi₂Se₃ by over half.", "The remaining notes are on the crystal's structure and ground state.", "The ground state's two gaps alone don't show whether spin–orbit coupling has inverted the bands.", "Without spin–orbit coupling, the gap in r²SCAN of a compound of Pb, Bi or Po can be far wider than the real one, as it is in PbTe and Bi₂Te₃.", "With spin–orbit coupling a gap in r²SCAN is usually too narrow, unless the bands are inverted, so it needn't be nearer the real one than the gap without."], "values": {"sites": {"Bi": {"Vzz_1e21_V_per_m2": -64.3, "asymmetry": 0.0, "Vzz_axis": "along c (towards a neighbouring S)", "isotope": "209Bi", "quadrupole_coupling_size_MHz": 656, "highest_NQR_line_MHz": 109}, "Ac": {"Vzz_1e21_V_per_m2": 20.7, "asymmetry": 0.0}, "O": {"Vzz_1e21_V_per_m2": 1.12, "asymmetry": 0.0, "isotope": "17O", "quadrupole_coupling_size_MHz": 0.692, "highest_NQR_line_MHz": 0.208}, "S1": {"Vzz_1e21_V_per_m2": 11.0, "asymmetry": 0.0, "isotope": "33S", "quadrupole_coupling_size_MHz": 18.4, "highest_NQR_line_MHz": 9.22}, "S2": {"Vzz_1e21_V_per_m2": -12.4, "asymmetry": 0.0, "isotope": "33S", "quadrupole_coupling_size_MHz": 20.8, "highest_NQR_line_MHz": 10.4}}}, "structure": {"origin_choice": 2, "cell": {"a": 4.12, "c": 14.256}, "sites": [["Bi", "2c", 0.25, 0.25, 0.3721], ["Ac", "2c", 0.25, 0.25, 0.9064], ["O", "2a", 0.75, 0.25, 0], ["S", "2c", 0.25, 0.25, 0.1978], ["S", "2c", 0.25, 0.25, 0.6097]], "relaxed_in": "r²SCAN", "starting_structure": "a calculated one from the Alexandria database"}, "ground_state": {"method": "r²SCAN", "program": "dft", "energy_above_hull_meV_per_atom": 0, "magnetic_order": "none"}, "notes_on_the_results": {"notes": ["By Löwdin's projections, Bi's p orbital along the axis of Vzz holds 0.81 electrons, and the two across it 0.69 each on average. These counts move charge from anions to cations, so they compare only between sites with like neighbours, and to about 0.03 electron. In our tests an imbalance of under 0.2 electron followed the gradient poorly."]}, "run_times": {"this_property": ["r²SCAN single point with electric field gradients (10 atoms, 243 k-points, 800 eV cutoff): 60 s on 4 vCPUs (Intel Xeon).", "r²SCAN single point (10 atoms, 243 k-points): 21 s on 4 vCPUs (Intel Xeon).", "Together these used 5.4 vCPU-minutes."]}}